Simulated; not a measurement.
{"guest": "Zn", "face": "NiSi₂(111)", "about": "Zn in place of Si, from the face inwards. That bears on whether it gathers at the face of a growing film of NiSi2, or is buried in it. The face was cut from the crystal with a = 5.44 Å, with Si outermost.", "method": "Plane-wave PAW DFT in VASP 6.6.1, with its usual datasets at 450 eV. rev-vdW-DF2 made the structures, from the proposals of the learned potential PET-MAD. RPBE, BEEF-vdW and r²SCAN+rVV10 are single points on those, with all lengths scaled to each one's own lattice. The face is an ideal one, in a small cell with no other defect, and energies are electronic unless they say otherwise. The slab is Ni16Si32, 10.9 Å thick with its lowest 16 atoms held, in a cell of 0.51 nm² by 24.5 Å. Its k-mesh is 3×3 for structures and 5×5 for energies, which are extrapolated from a Gaussian smearing of 0.2 eV, and have a dipole correction. The slab's runs have no spin, and each state was tested for a magnet from one start in rev-vdW-DF2. Against rev-vdW-DF2's, lengths are +0.8% in RPBE, +0.3% in BEEF-vdW, -1.0% in r²SCAN+rVV10. The guest is counted from solid Zn, and the atom that it replaces from solid Si, which needn't be in equilibrium with this compound.", "search": "One Si atom was replaced in each of 4 of its planes. At each site, PET-MAD relaxed 32 starts up to 1.5 Å off the site, and DFT the lowest one or two that stayed within 2.4 Å of it and left the other atoms on theirs. Any structure in which whole planes of the film had slid was set aside, even if lower, since these values are for the unfaulted film. The guest may be lower between the atoms, on top of the face, or where a neighbour has filled the site, none of which is sought here, and nor is any barrier.", "known_errors": ["Our check against measurements, mostly quoted ones, had only lone atoms in pure metals, with no halogen and only two on a lattice site. It added the interstitials' zero-point energies. For the deepest H's energy against the enthalpy of solution in the bulk, in 14 cases (H), rev-vdW-DF2 was off by a mean 0.11 eV (24% of their mean size), and by 21% in the changes between them, which met our mark. The first figure is 42% in RPBE, 52% in BEEF-vdW and 23% in r²SCAN+rVV10. For the face's state against the deepest, beside the enthalpy of segregation, in 15 cases (C, S, Si and H), rev-vdW-DF2 was off by a mean 0.29 eV (23% of their mean size), and by 56% in the changes between them, which missed our mark. The first figure is 25% in RPBE, 25% in BEEF-vdW and 30% in r²SCAN+rVV10. Those on a lattice site were off by 0.70 eV (50%) and 0.75 eV (79%), against measurements that we had marked beforehand as weak.", "In random samples, the differences between a case's states and tops moved by a mean 0.01 eV (1% of their mean size) and at most 0.10 eV, in 174 cases, with two more k-points each way in rev-vdW-DF2. Lone atoms' formation energies then moved by a mean 0.01 eV (1% of their mean size) and at most 0.14 eV, in 171 cases. The Bader charges' grid wasn't tested.", "Our DFT code, a second code with its own datasets, differed on the energies between states and tops by a mean 0.02 eV (1% of their mean size) and at most 0.14 eV, in 122 cases, and in r²SCAN+rVV10 by a mean 0.02 eV (1% of their mean size) and at most 0.15 eV, in 122 cases. It didn't repeat the formation energies.", "On lattice sites, a larger slab moved those differences in rev-vdW-DF2 by a mean 0.11 eV (13% of their mean size) and at most 0.53 eV, in 18 cases, and the formation energies by a mean 0.09 eV (5% of their mean size) and at most 0.59 eV, in 20 cases.", "Between the atoms, a larger slab moved those differences in rev-vdW-DF2 by a mean 0.08 eV (4% of their mean size) and at most 0.37 eV, in 9 cases, and the formation energies by a mean 0.05 eV (4% of their mean size) and at most 0.20 eV, in 9 cases.", "With three times the starts, on the same potential, 1 of 119 states and 1 of 15 tops were new or over 0.05 eV lower."], "sites": [{"site_under_the_outermost_atoms_Å": 0.0, "the_guest_lies": "in the site", "formation_energy_eV": {"rev-vdW-DF2": -0.03, "RPBE": -0.05, "BEEF-vdW": -0.11, "r²SCAN+rVV10": 0.01, "range": "0.12 eV, of values near zero", "signs": "too near zero to tell"}, "energy_over_that_at_4.6_Å_eV": {"rev-vdW-DF2": 0.27, "RPBE": 0.2, "BEEF-vdW": 0.17, "r²SCAN+rVV10": 0.42, "range": "0.25 eV, 94% of their mean size", "signs": "agree"}, "in_rev-vdW-DF2": {"move_off_the_site_Å": 0.07, "height_over_the_clean_face's_outermost_atoms_Å": 0.07, "nearest_neighbours_Å": {"Ni": [2.43, 2.43, 2.43], "Si": [2.66, 2.66, 2.66]}, "bader_charge_e": 0.28, "largest_move_of_a_film_atom_Å": 0.07, "it_and_its_neighbours_Å": "Zn 0.00 0.00 0.07; Ni 1.98 1.14 -0.75; Ni 0.00 -2.28 -0.75; Ni -1.98 1.14 -0.75; Si 0.00 2.22 -1.40; Si 1.92 -1.11 -1.40; Si -1.92 -1.11 -1.40"}}, {"site_under_the_outermost_atoms_Å": 1.4, "the_guest_lies": "in the site", "formation_energy_eV": {"rev-vdW-DF2": 0.13, "RPBE": 0.19, "BEEF-vdW": 0.16, "r²SCAN+rVV10": 0.13, "range": "0.06 eV, 39% of their mean size", "signs": "agree"}, "energy_over_that_at_4.6_Å_eV": {"rev-vdW-DF2": 0.43, "RPBE": 0.43, "BEEF-vdW": 0.44, "r²SCAN+rVV10": 0.54, "range": "0.11 eV, 24% of their mean size", "signs": "agree"}, "in_rev-vdW-DF2": {"move_off_the_site_Å": 0.04, "height_over_the_clean_face's_outermost_atoms_Å": -1.48, "nearest_neighbours_Å": {"Ni": [2.43, 2.43, 2.43, 2.46], "Si": [2.65, 2.65, 2.65, 2.65, 2.65, 2.65]}, "bader_charge_e": 0.27, "largest_move_of_a_film_atom_Å": 0.13, "it_and_its_neighbours_Å": "Zn 0.00 0.00 -1.48; Ni -1.97 -1.14 -0.65; Ni 1.97 -1.14 -0.65; Ni 0.00 2.28 -0.65; Ni 0.00 0.00 -3.94; Si -1.91 1.10 -0.02; Si 0.00 -2.21 -0.02; Si 1.91 1.10 -0.02; Si 1.89 -1.09 -2.99; Si 0.00 2.19 -2.99; Si -1.89 -1.09 -2.99"}}, {"site_under_the_outermost_atoms_Å": 3.0, "the_guest_lies": "in the site", "formation_energy_eV": {"rev-vdW-DF2": -0.27, "RPBE": -0.23, "BEEF-vdW": -0.27, "r²SCAN+rVV10": -0.37, "range": "0.14 eV, 49% of their mean size", "signs": "agree"}, "energy_over_that_at_4.6_Å_eV": {"rev-vdW-DF2": 0.03, "RPBE": 0.02, "BEEF-vdW": 0.02, "r²SCAN+rVV10": 0.03, "range": "0.01 eV, of values near zero", "signs": "too near zero to tell"}, "in_rev-vdW-DF2": {"move_off_the_site_Å": 0.01, "height_over_the_clean_face's_outermost_atoms_Å": -3.03, "nearest_neighbours_Å": {"Ni": [2.44, 2.44, 2.44, 2.45], "Si": [2.69, 2.69, 2.69, 2.7, 2.7, 2.7]}, "bader_charge_e": 0.33, "largest_move_of_a_film_atom_Å": 0.13, "it_and_its_neighbours_Å": "Zn 0.00 0.00 -3.03; Ni 0.00 -2.29 -3.85; Ni -1.99 1.15 -3.85; Ni 1.99 1.15 -3.85; Ni 0.00 0.00 -0.58; Si 0.00 2.19 -4.58; Si -1.90 -1.10 -4.58; Si 1.90 -1.10 -4.58; Si 0.00 -2.20 -1.47; Si 1.90 1.10 -1.47; Si -1.91 1.10 -1.47"}}, {"site_under_the_outermost_atoms_Å": 4.6, "the_guest_lies": "in the site", "formation_energy_eV": {"rev-vdW-DF2": -0.3, "RPBE": -0.25, "BEEF-vdW": -0.28, "r²SCAN+rVV10": -0.41, "range": "0.16 eV, 52% of their mean size", "signs": "agree"}, "in_rev-vdW-DF2": {"move_off_the_site_Å": 0.01, "height_over_the_clean_face's_outermost_atoms_Å": -4.6, "nearest_neighbours_Å": {"Ni": [2.44, 2.44, 2.44, 2.44], "Si": [2.67, 2.67, 2.67, 2.68, 2.68, 2.68]}, "bader_charge_e": 0.31, "largest_move_of_a_film_atom_Å": 0.09, "it_and_its_neighbours_Å": "Zn 0.00 0.00 -4.60; Ni -1.99 -1.15 -3.78; Ni 0.00 2.30 -3.78; Ni 1.99 -1.15 -3.78; Ni 0.00 0.00 -7.05; Si -1.90 1.10 -3.08; Si 0.00 -2.19 -3.08; Si 1.90 1.10 -3.08; Si 1.90 -1.10 -6.14; Si 0.00 2.20 -6.14; Si -1.90 -1.10 -6.14"}}], "run_times": ["rev-vdW-DF2 single points on a crystal at several volumes in VASP, 3 runs (2 to 3 atoms): 395 to 471 s each on 16 vCPUs (AMD EPYC).", "RPBE single points on a crystal at several volumes in VASP, 3 runs (2 to 3 atoms): 23 to 51 s each on 16 vCPUs (AMD EPYC).", "BEEF-vdW single points on a crystal at several volumes in VASP, 3 runs (2 to 3 atoms): 263 to 430 s each on 16 vCPUs (AMD EPYC, Intel Xeon).", "r²SCAN+rVV10 single points on a crystal at several volumes in VASP, 3 runs (2 to 3 atoms): 166 to 367 s each on 16 vCPUs (AMD EPYC).", "a search with the learned potential PET-MAD, 5 runs (48 atoms): 31 to 83 s each on 16 vCPUs (AMD EPYC, Intel Xeon).", "rev-vdW-DF2 relaxation of a slab in VASP, with the learned potential PET-MAD choosing the steps, 6 runs (48 atoms): 222 to 465 s each on 16 vCPUs (AMD EPYC).", "rev-vdW-DF2 single point on a slab in VASP, with Bader's charges by critic2, 5 runs (48 atoms): 316 to 696 s each on 16 vCPUs (AMD EPYC, Intel Xeon).", "RPBE, BEEF-vdW and r²SCAN+rVV10 single points on a slab in VASP, 5 runs (48 atoms): 1,432 to 2,303 s each on 16 vCPUs (AMD EPYC).", "rev-vdW-DF2 test for spin in VASP, 5 runs (48 atoms): 559 to 790 s each on 16 vCPUs (AMD EPYC, Intel Xeon)."]}